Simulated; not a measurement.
{"formula": "LaNi2B", "space_group": "P6_222", "property": "orbital make-up of the electronic states", "method": {"name": "r²SCAN, with Löwdin's projections of the states", "program": "our DFT code", "known_error": "In our tests on 61 crystals, our DFT code and VASP agreed within 0.05 eV on a centre and 1 point on a share nine times in ten, but another choice of orbitals often changes a share by 10 to 60% of itself, and typically moves a centre by 0.1 eV, or by 0.3 for an early metal's d and 0.7 for a metal's p."}, "notes": ["Our DFT code projects the states on free atoms' orbitals, made orthogonal by Löwdin's method, and our own script averages over energy, so counts and shares are approximate.", "A shell's centre is the mean energy of the middle 80% of its filled states, over all its element's atoms, and its marks are the means around their 10% and 90% points. Its count includes its share of the bonds, so a formally empty shell has one too.", "Energies are from the Fermi level, and states are counted down to −12 eV, or −17 for La 5d and B 2p. A shell may have gaps between its marks, so its centre is a mean and needn't be a level. Weight in a distant band can pull a mark far out, and the centre too.", "Densities of states are of both spins, and are converged to about 5%, except beside narrow peaks and in dips. Those at the Fermi level are averaged over about 0.1 eV, so beside a steep edge they take in its tail.", "The rest of the states lies in shells that aren't named, such as most elements' outer s, or in no orbital, as between the atoms. Most metals' empty p shells aren't projected on, so their neighbours' counts and shares take in part of that weight.", "The d shell of La is wide enough to take in part of the neighbours' states, so its weight in the filled states and at the Fermi level can be too high.", "The f shell of La is empty in the free atom, so its count is mixed in from other states, and its weight in the filled states and at the Fermi level depends much on the projection."], "structure": {"cell": {"a": 5.503, "c": 6.585}, "sites": [["La", "3c", 0.5, 0, 0], ["Ni", "6i", 0.1347, 0.2694, 0], ["B", "3d", 0.5, 0, 0.5]], "relaxed_in": "r²SCAN", "starting_structure": "a calculated one from the Alexandria database"}, "values": {"filled_shells": {"La 5d": {"electrons_per_atom": 2.3, "centre_eV": -3.16, "lower_mark_eV": -7.1, "upper_mark_eV": -0.7}, "La 4f": {"electrons_per_atom": 0.3, "centre_eV": -2.08, "lower_mark_eV": -4.5, "upper_mark_eV": -0.4}, "Ni 3d": {"electrons_per_atom": 8.8, "centre_eV": -2.26, "lower_mark_eV": -3.7, "upper_mark_eV": -1.3}, "B 2p": {"electrons_per_atom": 2.5, "centre_eV": -3.16, "lower_mark_eV": -5.0, "upper_mark_eV": -0.8}}, "states_at_the_fermi_level_per_eV_per_atom": 0.5, "mean_states_per_eV_per_atom_in_ranges_from_the_fermi_level": {"−1.5 to 0 eV": 0.64, "−0.3 to 0 eV": 0.47, "0 to 0.3 eV": 0.56, "0 to 1.5 eV": 0.57}, "shares_at_the_fermi_level_percent": {"Ni 3d": 39, "La 5d": 22, "B 2p": 21, "La 4f": 5, "the rest": 14}, "states_at_the_fermi_level_per_eV_per_atom_of_its_element": {"La 5d": 0.44, "La 4f": 0.096, "Ni 3d": 0.39, "B 2p": 0.42}}, "ground_state": {"method": "r²SCAN", "program": "our DFT code", "energy_above_hull_meV_per_atom": 72, "magnetic_order": "none"}, "notes_on_the_results": {"notes": ["Within 1.5 eV of the Fermi level the density of states, per eV and atom and averaged over about 0.1 eV, is highest (2.78) at the lower end of that range. Within 1.5 eV of the Fermi level it is lowest (0.40) at +1.15 eV."]}, "run_times": {"this_property": ["Our DFT code, r²SCAN single point with density of states (12 atoms, 384 k-points, 1,960-point k-mesh for the density of states): 56 s on 16 vCPUs (Intel Xeon)."]}}